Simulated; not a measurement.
{"formula": "Ca3Pd12Bi", "space_group": "P4/mmm", "property": "orbital make-up of the electronic states", "method": {"name": "r²SCAN, with Löwdin's projections of the states", "program": "our DFT code", "known_error": "In our tests on 61 crystals, our DFT code and VASP agreed within 0.05 eV on a centre and 1 point on a share nine times in ten, but another choice of orbitals often changes a share by 10 to 60% of itself, and typically moves a centre by 0.1 eV, or by 0.3 for an early metal's d and 0.7 for a metal's p."}, "notes": ["Our DFT code projects the states on free atoms' orbitals, made orthogonal by Löwdin's method, and our own script averages over energy, so counts and shares are approximate.", "A shell's centre is the mean energy of the middle 80% of its filled states, over all its element's atoms, and its marks are the means around their 10% and 90% points. Its count includes its share of the bonds, so a formally empty shell has one too.", "Energies are from the Fermi level, and states are counted down to −12 eV, or −17 for Bi 6s and Bi 6p. A shell may have gaps between its marks, so its centre is a mean and needn't be a level. Weight in a distant band can pull a mark far out, and the centre too.", "Densities of states are of both spins, and are converged to about 5%, except beside narrow peaks and in dips. Those at the Fermi level are averaged over about 0.1 eV, so beside a steep edge they take in its tail.", "The rest of the states lies in shells that aren't named, such as most elements' outer s, or in no orbital, as between the atoms. Most metals' empty p shells aren't projected on, so their neighbours' counts and shares take in part of that weight.", "The empty d shell of Ca is projected on for the shares, and not for the counts.", "The d shell of Ca is wide enough to take in part of the neighbours' states, so its weight at the Fermi level can be too high.", "These states are calculated without spin–orbit coupling, which would split Bi 6p."], "structure": {"cell": {"a": 4.097, "c": 16.319}, "sites": [["Ca", "1a", 0, 0, 0], ["Ca", "2g", 0, 0, 0.249], ["Pd", "1c", 0.5, 0.5, 0], ["Pd", "1d", 0.5, 0.5, 0.5], ["Pd", "2h", 0.5, 0.5, 0.2518], ["Pd", "4i", 0, 0.5, 0.1254], ["Pd", "4i", 0, 0.5, 0.3776], ["Bi", "1b", 0, 0, 0.5]], "relaxed_in": "r²SCAN", "starting_structure": "a calculated one from the Alexandria database"}, "values": {"filled_shells": {"Pd 4d": {"electrons_per_atom": 9.5, "centre_eV": -2.34, "lower_mark_eV": -3.8, "upper_mark_eV": -0.8}, "Bi 6s": {"electrons_per_atom": 1.8, "centre_eV": -11.14, "lower_mark_eV": -12.5, "upper_mark_eV": -1.8}, "Bi 6p": {"electrons_per_atom": 2.9, "centre_eV": -4.7, "lower_mark_eV": -6.0, "upper_mark_eV": -1.5}}, "states_at_the_fermi_level_per_eV_per_atom": 0.58, "mean_states_per_eV_per_atom_in_ranges_from_the_fermi_level": {"−1.5 to 0 eV": 1.36, "−0.3 to 0 eV": 0.88, "0 to 0.3 eV": 0.38, "0 to 1.5 eV": 0.3}, "shares_at_the_fermi_level_percent": {"Pd 4d": 77, "Ca 3d": 4, "Bi 6p": 4, "the rest": 15}, "states_at_the_fermi_level_per_eV_per_atom_of_its_element": {"Ca 3d": 0.13, "Pd 4d": 0.6, "Bi 6s": 0.026, "Bi 6p": 0.36}}, "ground_state": {"method": "r²SCAN", "program": "our DFT code", "energy_above_hull_meV_per_atom": 38, "magnetic_order": "none"}, "notes_on_the_results": {"notes": ["Within 1.5 eV of the Fermi level the density of states, per eV and atom and averaged over about 0.1 eV, is highest (2.56) at −1.40 eV. Within 1.5 eV of the Fermi level it is lowest (0.20) at +1.05 eV."]}, "run_times": {"this_property": ["Our DFT code, r²SCAN single point with density of states, 2 runs (16 atoms, 243 k-points, 1,024-point k-mesh for the density of states): 31 to 50 s each on 16 vCPUs.", "Of these, the runs added for the analysis of the shells (methods run: r²SCAN) used 13 vCPU-minutes.", "Of these, the runs added for the analysis of the Fermi level (methods run: r²SCAN) used 8.3 vCPU-minutes.", "A calculation may also rest on runs that weren't added for it."]}}